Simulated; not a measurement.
{"formula": "Tm2CdGe2", "space_group": "P4/mbm", "property": "Seebeck coefficient against doping and temperature", "of": {"carriers": "electrons"}, "method": {"name": "Boltzmann equation at a constant relaxation time, on HSE06's bands without spin–orbit coupling, as our own script fitted them to its levels and r²SCAN's", "program": "Our DFT code and BoltzTraP2 26.3.1", "known_error": "In our tests on five undoped semimetals at 300 K, it had the wrong sign in two, and missed the measured coefficients by 8 to 79 μV/K, while it gave another, Fe₂VAl, a false gap of about 1 eV. In later tests with our DFT code on ScAs and WSi₂, whose bands overlap by over 1 eV, it had the right signs, and missed their small coefficients by up to 7 μV/K. Our only test on a doped crystal whose bands overlap by over 0.1 eV in r²SCAN was Cu₃SbSe₄, which is really a semiconductor, and there it missed measured coefficients by up to 370 μV/K. Those tests were with spin–orbit coupling."}, "notes": ["Each mass is that of one parabolic band with as many electrons and the same conductivity or Seebeck coefficient. Those are of the electrons alone, and count the undoped crystal's own among them.", "The values without an axis are for grains of all orientations side by side.", "While one sign of carrier conducts, the coefficient depends on how the relaxation time changes with energy, and not on its length. The second set of values has scattering in proportion to the density of states, which in doped crystals missed measurements by more, nearly always falling short, and sometimes had the wrong sign. Among undoped semimetals it had the measured sign in CoSi, NbP, NbAs, TaAs and ScAs, but on r²SCAN's bands not in Fe₂VAl.", "Doping only moves the Fermi level in the static crystal's bands, which is crude at 10²¹ per cm³. Phonon drag and polarons are left out, and whether the crystal can be so doped or so heated isn't calculated.", "The remaining notes are on the crystal's structure and ground state.", "Tm is calculated as trivalent, with its 4f electrons held in the core, so their moment and levels are left out. Its PAW file is pslibrary's, regenerated with an added f projector that was set by agreement with VASP."], "caution": "Some of these results are doubtful; see the notes after them.", "structure": {"cell": {"a": 7.195, "c": 4.122}, "sites": [["Tm", "4g", 0.178, 0.678, 0], ["Cd", "2b", 0, 0, 0.5], ["Ge", "4h", 0.3779, 0.8779, 0.5]], "relaxed_in": "r²SCAN", "starting_structure": "a calculated one from the Materials Project"}, "values": {"net_doping_per_cm3": [1e+18, 1e+19, 1e+20, 1e+21], "seebeck_coefficient_microvolt_per_K": {"300 K": [0, 0, 0, 2], "600 K": [2, 2, 2, 4], "900 K": [6, 6, 6, 7]}, "seebeck_coefficient_with_scattering_by_density_of_states_microvolt_per_K": {"300 K": [-3, -3, -3, 2], "600 K": [-2, -2, -2, 1], "900 K": [1, 1, 1, 2]}, "seebeck_coefficient_by_axis_microvolt_per_K": {"a": {"300 K": [6, 6, 6, 6], "600 K": [14, 14, 14, 14], "900 K": [22, 22, 22, 22]}, "c": {"300 K": [-8, -8, -8, -3], "600 K": [-14, -14, -13, -7], "900 K": [-17, -17, -17, -10]}}, "conductivity_over_relaxation_time_1e18_per_ohm_m_s": {"300 K": [220, 220, 220, 220], "600 K": [220, 220, 220, 220], "900 K": [220, 220, 220, 220]}, "conductivity_over_relaxation_time_by_axis_1e18_per_ohm_m_s": {"a": {"300 K": [190, 190, 190, 180], "600 K": [190, 190, 190, 180], "900 K": [190, 190, 190, 180]}, "c": {"300 K": [280, 280, 290, 300], "600 K": [280, 280, 280, 300], "900 K": [280, 280, 280, 290]}}, "undoped_seebeck_coefficient_microvolt_per_K": {"300 K": 0, "600 K": 2, "900 K": 6}, "undoped_seebeck_coefficient_with_scattering_by_density_of_states_microvolt_per_K": {"300 K": -3, "600 K": -2, "900 K": 1}, "undoped_seebeck_coefficient_by_axis_microvolt_per_K": {"a": {"300 K": 6, "600 K": 14, "900 K": 22}, "c": {"300 K": -8, "600 K": -14, "900 K": -17}}, "undoped_conductivity_over_relaxation_time_1e18_per_ohm_m_s": {"300 K": 220, "600 K": 220, "900 K": 220}, "undoped_conductivity_over_relaxation_time_by_axis_1e18_per_ohm_m_s": {"a": {"300 K": 190, "600 K": 190, "900 K": 190}, "c": {"300 K": 280, "600 K": 280, "900 K": 280}}, "undoped_carriers_of_each_sign_per_cm3": {"300 K": 1.3e+21, "600 K": 1.4e+21, "900 K": 1.4e+21}, "fermi_level_above_the_conduction_band_bottom_eV": {"300 K": [0.38, 0.39, 0.39, 0.48], "600 K": [0.39, 0.39, 0.4, 0.48], "900 K": [0.39, 0.39, 0.4, 0.48]}, "conductivity_mass_in_electron_masses": {"300 K": [0.41, 0.41, 0.41, 0.49], "600 K": [0.42, 0.43, 0.43, 0.51], "900 K": [0.45, 0.45, 0.46, 0.53]}, "seebeck_mass_in_electron_masses": {"300 K": [0.73, 0.73, 0.72, 0.6], "600 K": [0.74, 0.74, 0.73, 0.64], "900 K": [0.75, 0.75, 0.74, 0.67]}, "overlap_of_these_bands_eV": 1.48}, "ground_state": {"method": "r²SCAN", "program": "our DFT code", "energy_above_hull_meV_per_atom": 0, "magnetic_order_without_4f_moments": "none"}, "notes_on_the_results": {"notes": ["The bands are r²SCAN's, corrected by a fit to HSE06's own levels at 51 k-points. Near the edges the fit misses a point that is left out of it by about 4 meV, on average.", "The bands have an overlap of 1.48 eV, against an overlap of 1.36 eV in r²SCAN. A narrow gap or an overlap can change much with the method, and these results with it. The 4f electrons of Tm are held in the core. That leaves out their moments, which would scatter the carriers, and their levels, which may lie in the gap and trap them.", "Within 0.3 eV of their bottom, the conduction bands have minima at a point near k = (0.38, 0, 0) (4 valleys) and at a point near k = (0.35, 0.35, 0) (4 valleys, 0.01 eV higher). Here k is in the reciprocal axes of the conventional cell. Valleys with a barrier of under 15 meV between them count as one.", "These bands leave out spin–orbit coupling, which our DFT code can't give with the PAW files that we made to hold 4f in the core. It would change the coefficient wherever it splits or moves a band's edge. In VASP's r²SCAN, the bands have an overlap of 1.35 eV with it, and an overlap of 1.30 eV without.", "BoltzTraP2 interpolated the bands from 668 k-points that symmetry leaves distinct, and misses further points in and around the overlap by about 8 meV.", "If the real crystal has a gap, even HSE06 may leave it too narrow or closed, since the structure was relaxed without one, which can move the bonds that set it.", "The undoped crystal's own electrons and holes change the coefficient by 10 μV/K or more up to 10²¹ per cm³ at 300 K, up to 10²¹ at 600 K and up to 10²¹ at 900 K, and the second set's often at heavier doping and lower temperature too. Those values, of which some even have their sign reversed, hang on the overlap, and on giving electrons and holes the same relaxation time.", "The undoped values hang on the overlap, and the coefficient above all on the assumption that electrons and holes have the same relaxation time. At 600 K the two sets disagree even in its sign, so the bands alone don't settle it.", "No doping that was calculated gives the coefficient the carriers' own sign, so they have no power factor."]}, "run_times": {"this_property": ["Our DFT code, r²SCAN single point with band energies, 4 runs (10 atoms, 224 k-points): from 24 s (bands at 9 k-points) to 36 s (bands at 28 k-points) on 4 vCPUs (Intel Xeon), summing to 2.0 min.", "Our DFT code, r²SCAN single point with band energies, 5 runs (10 atoms, 224 k-points): from 13 s (bands at 130 k-points) to 23 s (bands at 129 k-points) on 16 vCPUs (Intel Xeon), summing to 84 s.", "Gaussian-process model of a hybrid's correction to the bands, 4 runs: 1 to 2 s each on 4 vCPUs (AMD EPYC), summing to 7 s.", "Our DFT code, HSE06 single point with band energies, 3 runs (10 atoms, 45 k-points, light settings): from 3.3 min (bands at 12 k-points) to 5.5 min (bands at 18 k-points) on 16 vCPUs (Intel Xeon), summing to 13 min.", "BoltzTraP2, band interpolation and Boltzmann transport (10 atoms, 13 bands, 668 irreducible k-points): 14 s on 4 vCPUs (AMD EPYC).", "BoltzTraP2, band interpolation and search for valleys (10 atoms, 13 bands, 668 irreducible k-points): 11 s on 4 vCPUs (AMD EPYC).", "Together these used 3.9 vCPU-hours."]}}